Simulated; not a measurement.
{"formula": "MgZnS2", "space_group": "P-4m2", "property": "point defect", "of": {"defect": "Eu on Zn's site"}, "method": {"name": "HSE06 supercell at one k-point, with the atoms held where r²SCAN left them after a search in PBEsol, and corrected for its size", "program": "VASP 6.6.1, with our DFT code for the band gap and the permittivities, and pydefect 0.10.1 for the correction", "known_error": "Levels of a 4f shell weren't checked against measurement, but in r²SCAN Eu's lay 1.1 and 2.9 eV nearer the valence band, in two crystals, than an empirical model of spectra puts them."}, "notes": ["Charges from +3 to −1 were calculated, in a supercell of 48 atoms whose images lie 10.3 Å apart. There, at one mean-value k-point, away from Γ, VASP relaxed 16 defect structures with PBEsol, and then, with r²SCAN, the best at each charge that the defect held. A relaxation stops, often at its first step in the second functional, once it is predicted to gain under 4 meV more in the first or 8 meV in the second, and that gain is counted. One that runs out of steps may have up to 50 meV left. The size correction (after Kumagai and Oba) uses a static permittivity of 7.2 to 7.5 by axis.", "Where Eu has a partly filled d or f shell, its levels are less sure, since its structures and spins come from semilocal functionals, and a hybrid too can misplace such a shell. Spin–orbit coupling is left out, though it is strong in the f shell of Eu.", "Each charge's spin was set by Hund's rule. Only the nearest neighbours are listed, so longer bonds may be left out.", "The remaining notes are on the crystal's structure and ground state.", "The gap in r²SCAN is typically 20 to 30% too narrow, by our tests."], "caution": "Some of these results are doubtful; see the notes after them.", "values": {"host_band_gap_eV": 3.81, "stable_charges": [1, 0], "transition_levels": [{"charges": "+1/0", "above_valence_band_eV": 0.91, "below_conduction_band_eV": 2.9}]}, "structure": {"cell": {"a": 3.901, "c": 5.545}, "sites": [["Mg", "1a", 0, 0, 0], ["Zn", "1c", 0.5, 0.5, 0.5], ["S", "2g", 0, 0.5, 0.2626]], "relaxed_in": "r²SCAN", "starting_structure": "a calculated one from the Materials Project"}, "ground_state": {"method": "r²SCAN", "program": "our DFT code", "energy_above_hull_meV_per_atom": 31, "magnetic_order": "none"}, "notes_on_the_results": {"notes": ["VASP then ran HSE06 on two of the defect's structures and on the perfect cell, with the atoms held. Those are the states that were stable in r²SCAN or might become so, with any other spin that lay lowest in PBEsol but that neither of the two could hold, and the hybrid hasn't tested any other charge. The valence-band top is the perfect cell's highest level, moved by r²SCAN's step from its k-point to the true top, and the gap of 3.8 eV is HSE06's by our DFT code.", "As the Fermi level rises through the gap, the defect's charge goes from +1 to 0. (+1/0) lies 0.91 eV above the valence-band top and 2.90 eV below the conduction-band bottom. No negative state was found to be stable in the gap.", "Counting from the valence-band top, the study from r²SCAN's energies, in the same gap, has (+1/0) at 1.15 eV.", "At a charge of +1, with six unpaired electrons and 98% of the atoms' spin on one Eu, it has 4 S at 2.68 Å, where Zn had 4 S at 2.35 Å. At a charge of 0, with seven unpaired electrons and 99% of the atoms' spin on one Eu, it has 4 S at 2.72 to 2.78 Å, where Zn had 4 S at 2.35 Å.", "HSE06 often makes so wide a gap too narrow, by a few tenths of an eV or, in the widest, by over 2 eV, so levels may lie further from one edge or both than is given, and one just inside the true gap may be missed."]}, "run_times": {"this_property": ["Our DFT code, r²SCAN single point (4 atoms, 96 k-points): 4 s on 4 vCPUs (AMD EPYC).", "Our DFT code, HSE06 single point (4 atoms, 64 k-points): 4 s on 16 vCPUs (AMD EPYC).", "Our DFT code, r²SCAN single point with band energies (4 atoms, 216 k-points, bands at 4 k-points): 5 s on 4 vCPUs (Intel Xeon 6975P-C).", "Our DFT code, r²SCAN DFPT Γ-point phonons, permittivity and Born charges with their ground state (4 atoms, 96 k-points, further k-points of its own for the field's response): 24 s on 4 vCPUs (Intel Xeon 6975P-C).", "pydefect, finite-size charge corrections, 17 runs: 1 to 3 s each on 4 vCPUs, summing to 37 s.", "Its runs, timed or not, include those on the perfect crystal, and the semilocal search for the defect's structures."]}}